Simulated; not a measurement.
{"formula": "Ta2W2O11", "space_group": "R-3m", "property": "band gap under pressure", "method": {"name": "r²SCAN+rVV10, from cells of slightly less and more volume with the shape and atoms relaxed, at 0 K", "program": "dft", "known_error": "In our tests of r²SCAN on nine mostly stiff crystals without moments, the gap's dE/d ln V was on average 1.0 eV from the measured one and its dE/dP 7 meV per GPa, though a soft crystal's error per GPa can be many times that."}, "notes": ["Its molecules, chains or layers are only weakly bound to one another, so the modulus, and any slope per GPa, is rough.", "The slopes leave out spin–orbit coupling, which can change them.", "The remaining notes are on the crystal's structure and ground state.", "In a wide-gap oxide of Ti, V, Nb, Ta, Mo or W, the gap in r²SCAN+rVV10 is typically 0 to 15% below the measured edge of absorption, by our tests.", "With spin–orbit coupling a gap in r²SCAN+rVV10 is usually too narrow, so it needn't be nearer the real one than the gap without."], "caution": "Some of these results are doubtful; see the notes after them.", "values": {"gap_slope_with_pressure_meV_per_GPa": 20.6, "gap_slope_with_log_volume_eV": -0.87, "least_direct_gap_slope_with_log_volume_eV": -0.95, "hydrostatic_bulk_modulus_GPa": 42.4}, "structure": {"cell": {"a": 5.644, "c": 24.98}, "sites": [["Ta", "6c", 0, 0, 0.1271], ["W", "6c", 0, 0, 0.3843], ["O", "6c", 0, 0, 0.3153], ["O", "9d", 0.5, 0, 0.5], ["O", "18h", 0.1611, 0.8389, 0.0754]], "relaxed_in": "r²SCAN+rVV10", "starting_structure": "a calculated one from the Open Quantum Materials Database"}, "ground_state": {"method": "r²SCAN+rVV10", "program": "dft", "energy_above_hull_meV_per_atom": 58, "band_gap_eV": 3.36, "band_gap_with_spin_orbit_eV": 3.21, "magnetic_order": "none"}, "notes_on_the_results": {"notes": ["With 2% less and more volume (steps of 0.02 in ln V), and the shape and atoms relaxed, the pressure changes by +0.89 and −0.81 GPa, which is a bulk modulus of 42.4 GPa. Each 1% of volume changes a by 0.05% and c by 0.90%.", "The r²SCAN+rVV10 gap changes by +19 meV when squeezed and by −16 meV when stretched, so dE/d ln V is −0.87 eV and dE/dP is 20.6 meV per GPa.", "The least direct gap changes by +21 meV when squeezed and by −17 meV when stretched, so its dE/d ln V is −0.95 eV and its dE/dP is 22.3 meV per GPa.", "A slope of under 1 eV in the volume is within the method's error, so even its sign is unsure."]}, "run_times": {"this_property": ["r²SCAN+rVV10 relaxation in a fixed cell, 5 runs (15 atoms, 196 k-points): from 15 s (1 step) to 59 s (6 steps) on 16 vCPUs (AMD EPYC), summing to 2.5 min.", "r²SCAN+rVV10 single point with band energies, 3 runs (15 atoms, 49 k-points, bands at 26 k-points): 8 to 16 s each on 4 vCPUs, summing to 40 s.", "Together these used 43 vCPU-minutes."]}}